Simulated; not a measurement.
{"formula": "Ba2Sr7", "space_group": "P-3m1", "property": "relaxed structure and formation energy", "method": {"name": "r²SCAN", "program": "dft", "known_error": "On alloys and other crystals with few anions or none in our tests, it missed measured formation enthalpies by 0.05 eV per atom and volumes by 1.5% on average. Its competing phases and elements may have used one too. Put on one zero, their energies agreed within 0.13 meV per atom in nine of ten, but about one magnetic run in fifty ended in another state."}, "notes": ["A learned potential took the relaxation's first steps, and DFT finished it. No distortion of lower symmetry was looked for, except any that an order of spins or orbitals brings, so the crystal may be unstable against one.", "The hull is built from a list of measured and predicted phases of these elements, in the same method. Most of those were relaxed by a learned potential and then loosely by DFT, which in a few left the potential's cell as it was.", "The states at the Fermi level are averaged over about 0.1 eV.", "A label such as Sr1 counts that element's sites, in the structure's order.", "The formation energy is relative to bcc Ba and fcc Sr (ferromagnetic in r²SCAN, unlike the real metal; the moments lower that metal by about 8 meV per Sr atom)."], "caution": "Some of these results are doubtful; see the notes after them.", "values": {"formation_energy_eV_per_atom": -0.018, "energy_above_hull_meV_per_atom": 0, "cohesive_energy_eV_per_atom": 1.87, "band_gap_eV": 0.0, "states_at_fermi_level_per_eV_per_atom": 0.6, "unenhanced_sommerfeld_coefficient_mJ_per_K2_per_mol_of_atoms": 1.41, "density_g_per_cm3": 2.8, "volume_Å3_per_atom": 58.52, "magnetic_order": "none", "dimensions_of_bonding": 3, "is_polar": false, "nearest_neighbours_Å": {"Sr–Sr": 4.16, "Ba–Sr": 4.23}, "neighbours": {"Ba": "14 Sr (8 at 4.23 to 4.26 and 6 at 4.88 to 4.90 Å)", "Sr1": "8 Sr (6 at 4.24 and 2 at 4.27 Å) and 6 Ba at 4.88 Å", "Sr2": "5 Sr (1 at 4.16, 3 at 4.22 and 1 at 4.27 Å) and 3 Ba at 4.26 Å", "Sr3": "7 Sr (4 at 4.22 and 3 at 4.24 Å) and 4 Ba (1 at 4.26 and 3 at 4.90 Å) [3 more Sr at 4.87 Å]", "Sr4": "4 Sr (1 at 4.22 and 3 at 4.24 Å) and 4 Ba at 4.23 Å"}, "lowest_mixture_of_other_formulas": [{"formula": "BaSr17", "space_group": "C2/m", "share_of_atoms": 0.794, "formation_energy_eV_per_atom": -0.006, "structure_is_by_analogy": true}, {"formula": "Ba13Sr2", "space_group": "P-1", "share_of_atoms": 0.205, "formation_energy_eV_per_atom": -0.022, "structure_is_from": "Alexandria"}], "energy_above_that_mixture_meV_per_atom": -8}, "structure": {"cell": {"a": 6.918, "c": 12.706}, "sites": [["Ba", "2d", "1/3", "2/3", 0.2208], ["Sr", "1a", 0, 0, 0], ["Sr", "2c", 0, 0, 0.3364], ["Sr", "2d", "1/3", "2/3", 0.5563], ["Sr", "2d", "1/3", "2/3", 0.8882]], "relaxed_in": "r²SCAN", "before_relaxation": {"source": "a guess, made by putting other elements into another crystal's structure, and relaxing or resizing it with learned potentials", "space_group": "P-3m1", "cell": {"a": 6.856, "c": 12.611}, "sites": [["Ba", "2d", "1/3", "2/3", 0.2202], ["Sr", "1a", 0, 0, 0], ["Sr", "2c", 0, 0, 0.3359], ["Sr", "2d", "1/3", "2/3", 0.5557], ["Sr", "2d", "1/3", "2/3", 0.887]]}}, "notes_on_the_results": {"notes": ["Another structure of this formula, one from Alexandria in space group P-31m, lies 16 meV per atom above the crystal.", "The relaxed crystal is itself among the listed phases, one built by analogy with a form of Na₄Ba₂Sr₃.", "No moments are counted, by the atomic spheres and the net moment, but the run that gives its energy is spin-polarised, which the real crystal may not be. Its spin density's absolute value adds up to 0.50 μB per atom. Other results here may be for a state without spin.", "This is the lowest state found from six collinear starts. The list's distances and energies, per Ba or Sr atom, are from rougher runs with fewer k-points, on the structure relaxed from parallel spins. With the two compared states relaxed and with the full k-points, this state lies 29 meV per Ba or Sr atom below the state with weak moments. The list leaves out further states, from −2.5 up.", "This order would keep the crystal's symmetry, but gains by a distortion that changes it, to which another order led.", "A distortion to a lower symmetry strains the crystal by up to 0.4%, which is averaged out in the structure that is given."]}, "run_times": {"relaxation_and_ground_state": ["The learned potential PET-MAD, first guess at the structure, which DFT may not use (9 atoms): 11 s on 4 vCPUs (AMD EPYC).", "r²SCAN single point, 6 runs (9 atoms): from 8 s (75 k-points, light settings) to 91 s (75 k-points, spin-polarised, light settings) on 4 vCPUs (AMD EPYC), summing to 4.5 min.", "r²SCAN single point, 6 runs (spin-polarised): from 16 s to 47 s (both of those: 18 atoms, 36 k-points, light settings) on 16 vCPUs (AMD EPYC), summing to 3.6 min.", "r²SCAN relaxation, 10 runs: from 10 s (9 atoms, 196 k-points, 2 steps) to 2.3 min (18 atoms, 48 k-points, spin-polarised, 6 steps) on 16 vCPUs (AMD EPYC), summing to 14 min.", "r²SCAN single point with band energies, 3 runs (9 atoms, bands at 144 k-points): from 27 s (180 k-points) to 74 s (180 k-points, spin-polarised) on 16 vCPUs (AMD EPYC), summing to 2.1 min.", "Together these used 5.5 vCPU-hours."]}}